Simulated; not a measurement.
{"formula": "KNiUS4", "space_group": "P2_1/m", "property": "plasma frequency and Fermi velocity", "method": {"name": "r²SCAN", "program": "The DFT code and BoltzTraP2 26.3.1", "known_error": "In our tests on 28 metals, its plasma frequencies missed the measured ones by 13% in the median and were mostly too high, most of all in the magnets Fe and FeSn, at 1.7 and 2.6 times the measured."}, "notes": ["BoltzTraP2 interpolated the bands from 491 irreducible k-points. The sums over the Fermi surface are at 300 K, without spin–orbit coupling. The plasma frequency is Drude's, unscreened. All electrons are taken to have one mean free path λ, which isn't calculated. Correlations that make electrons heavier are left out.", "In reality an actinide's 5f bands are much changed by spin–orbit coupling and by correlation, which are left out, so these figures are only a rough guide wherever those bands reach the Fermi level.", "These are the figures of the magnetic order that is given, and can change much with that order.", "The remaining notes are on the crystal's structure and ground state.", "A partly filled 5f shell has several states in r²SCAN, and a calculation can end in one that is up to 0.1 eV per atom above the lowest, with another gap and another ranking of the magnetic orders.", "The ground state's moments on uranium are the spins alone, without the orbital moments that spin–orbit coupling brings. The real moments on uranium, and their order, may be quite different, or they may vanish.", "r²SCAN puts the filled 5f levels of uranium too high and the empty ones too low, which can close a gap.", "r²SCAN can give a metal moments that are too large, or that the real one lacks, and can choose the wrong order."], "caution": "Some of these results are doubtful; see the notes after them.", "values": {"plasma_frequency_eV": 0.39, "rms_fermi_velocity_1e5_m_per_s": 0.92, "resistivity_times_mean_free_path_1e-16_ohm_m2": 342, "lowest_plasma_frequency_eV": 0.03, "highest_plasma_frequency_eV": 0.51, "resistivity_times_mean_free_path_along_best_axis_1e-16_ohm_m2": 175, "resistivity_times_mean_free_path_along_worst_axis_1e-16_ohm_m2": null}, "structure": {"cell": {"a": 6.579, "b": 5.832, "c": 8.732, "beta": 107.47}, "sites": [["K", "2e", 0.2389, 0.25, 0.4419], ["Ni", "2e", 0.7263, 0.25, 0.821], ["U", "2e", 0.2408, 0.25, 0.9433], ["S", "2e", 0.9195, 0.25, 0.0753], ["S", "2e", 0.9423, 0.25, 0.6713], ["S", "4f", 0.482, 0.5084, 0.7926]], "relaxed_in": "r²SCAN", "starting_structure": "a calculated one from the Alexandria database"}, "ground_state": {"method": "r²SCAN", "program": "dft", "energy_above_hull_meV_per_atom": 82, "magnetic_order": "antiferromagnetic"}, "notes_on_the_results": {"notes": ["The plasma frequency is 0.51 eV along a, 0.46 along b and 0.03 normal to the ab plane, with a root mean square of 0.39. On their own k-mesh, these sums have 0.16 states per eV and atom at the Fermi level.", "The resistivity times λ is 175 × 10⁻¹⁶ Ω m² along a, 334 along b and 16000 normal to the ab plane, with a harmonic mean of 342. A product of over 999 isn't given as a value, since it is only rough, and the k-mesh's noise can make it far too low.", "A plasma frequency under 0.2 eV may be mostly the k-mesh's noise.", "In this method it has few carriers, whose number rests on a slight overlap of the bands, so these figures are only rough.", "The remaining notes are on the crystal's structure and ground state.", "The ground state's bands, in r²SCAN, touch or overlap only slightly, and that functional can close a real gap."]}, "run_times": {"this_property": ["r²SCAN single point with band energies, 5 runs (14 atoms, 288 k-points, spin-polarised): from 1.8 min (bands at 190 k-points) to 3.8 min (bands at 491 k-points) on 16 vCPUs (Intel Xeon), summing to 12 min.", "BoltzTraP2, band interpolation and Boltzmann transport, 3 runs (14 atoms, 10 bands): from 3 s (74 irreducible k-points) to 4 s (491 irreducible k-points) on 4 vCPUs (Intel Xeon), summing to 10 s.", "Together these used 3.2 vCPU-hours."]}}